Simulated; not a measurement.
{"formula": "Y2Rh5Zn2In", "space_group": "P4/mbm", "property": "optical response and colour of a metal", "method": {"name": "r²SCAN", "program": "dft", "known_error": "In our tests on 21 metals, its reflectance near 633 nm missed the measured one by 4 percentage points in the median, but by 19 to 28 in copper, TiN and AuAl₂, and in an earlier test by 38 in VN."}, "notes": ["The spectrum is that of independent particles, without local fields or spin–orbit coupling. The free electrons' damping isn't calculated, but taken as 0.1 eV. The transitions between bands are smeared by 0.1 eV, and their lifetimes, which would smooth peaks and dips, are left out.", "A reflectance is a flat surface's at normal incidence, and the colour is that of its mirror reflection in daylight. They and ε are means over polarisations. The film is free-standing and has that mean ε, and the sunlight is AM1.5G. The sphere is far smaller than the wavelength, and a value for a range is a mean over photon energy.", "The lowest plasmon is taken as the first energy at which ε₁ rises through zero with an ε₂ under 2, or under 5 if that zero is sharp. The strongest peak of energy loss can lie far higher. Over 8 eV ε₁ often grazes zero, so the plasmon can be many eV wide, and another zero could have counted. Its energy hasn't been tested against measurement."], "structure": {"cell": {"a": 9.594, "c": 3.66}, "sites": [["Y", "4g", 0.1747, 0.6747, 0], ["Rh", "2c", 0, 0.5, 0.5], ["Rh", "8j", 0.0692, 0.2071, 0.5], ["Zn", "4g", 0.377, 0.877, 0], ["In", "2a", 0, 0, 0]], "relaxed_in": "r²SCAN", "starting_structure": "a calculated one from the Alexandria database"}, "values": {"unscreened_plasma_energy_of_free_electrons_eV": 4.2, "least_unscreened_plasma_energy_over_polarisations_eV": 3.15, "polarisation_of_plasmon_and_onset": "along c", "lowest_plasmon_eV": 11.7, "interband_onset_eV": null, "reflectance_percent": {"450 nm": 46, "550 nm": 53, "633 nm": 59, "650 nm": 60}, "permittivity_at_633_nm": {"ε1": -5.5, "ε2": 17}, "interband_ε2": {"0.5 eV": 67, "0.75 eV": 36, "1 eV": 24, "1.25 eV": 29, "1.5 eV": 28, "2 eV": 16, "3 eV": 11, "5 eV": 8.1}, "plasmonic_quality_−ε1/ε2_at_633_nm": 0.33, "colour_CIELAB": {"L*": 78, "a*": 2, "b*": 8, "C*": 8}, "sunlight_absorbed_by_an_opaque_piece_percent": 41, "daylight_through_a_10_nm_film_percent": 31, "width_of_hyperbolic_range_eV": 0.0, "absorption_of_a_small_sphere_in_water_um2_per_um3": {"400 to 700 nm": 19, "700 to 1350 nm": 5.2}, "mean_interband_ε2_from_800_to_2500_nm": 33}, "ground_state": {"method": "r²SCAN", "program": "dft", "energy_above_hull_meV_per_atom": 34, "magnetic_order": "none"}, "notes_on_the_results": {"notes": ["The free electrons' plasma energy is 4.20 eV (3.1 across c and 5.7 along c). The plasmon is given for light polarised along c, where the crystal conducts best. That polarisation's ε₁ first rises through zero at 3.47 eV, but with an ε₂ of 9.2 that is too damped to count as a plasmon. The lowest zero that is sharp, or has little loss, is the plasmon at 11.70 eV.", "For light polarised along c, the ε₂ of the transitions between bands is already over 1 at 0.3 eV, the lowest energy that is looked at, so no onset is given. A clear window, in which it stays under 1 just above the plasmon, is looked for only where the plasmon lies under 5 eV.", "At 633 nm, by axis, ε is −1.0 + 18i across c and −15 + 15i along c. Depending on the polarisation, it reflects 53% across c and 72% along c, a contrast of 19 points.", "The absorption of a small sphere of it in water has no strong, clear peak between 0.5 and 5 eV, but rises to 66 μm² per μm³ by 5 eV. The sphere's plasmon needs ε₁ near −3.5 and a small ε₂.", "From 2.27 eV to 3.46 eV, ε₁ is negative for one polarisation and positive for another, and that is the widest of several such stretches. But to count as hyperbolic it has to be larger in size than ε₂ in both, and no such range is 0.05 eV wide. Within that stretch it comes nearest at 3.21 eV, where ε is 1.8 + 12i across c and −1.6 + 11i along c."]}, "run_times": {"this_property": ["r²SCAN single point with independent-particle optics (20 atoms, 192 k-points, 96-point k-mesh for the optics, 320 bands, k·p interpolation between the k-points): 8.2 min on 4 vCPUs (Intel Xeon)."]}}